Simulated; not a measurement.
{"formula": "SrAu2SnSe4", "space_group": "I222", "property": "point defect", "of": {"defect": "Au vacancy"}, "method": {"name": "r²SCAN+rVV10 supercell at one k-point, searched from several starting structures in PBEsol, corrected for its size, and set against HSE06's band edges", "program": "VASP 6.6.1, with our DFT code for the band edges and the permittivity, and pydefect 0.10.1 for the correction"}, "notes": ["Charges from +1 to −1 were calculated, in a supercell of 48 atoms whose images lie 11.4 Å apart. There, at one mean-value k-point, away from Γ, VASP relaxed seven defect structures with PBEsol, and then, with r²SCAN+rVV10, the best at each charge that the defect held. A relaxation stops, often at its first step in the second functional, once it is predicted to gain under 4 meV more in the first or 8 meV in the second, and that gain is counted. One that runs out of steps may have up to 50 meV left. The size correction (after Kumagai and Oba) uses a static permittivity of 9 to 20 by axis."], "caution": "Some of these results are doubtful; see the notes after them.", "structure": {"cell": {"a": 6.806, "b": 7.849, "c": 8.288}, "sites": [["Sr", "2a", 0, 0, 0], ["Au", "4h", 0.5, 0.3105, 0], ["Sn", "2d", 0, 0.5, 0], ["Se", "8k", 0.2136, 0.3077, 0.1776]], "relaxed_in": "r²SCAN+rVV10", "starting_structure": "a calculated one, made by putting other elements into a structure from the Materials Project or the Crystallography Open Database and relaxing it with the learned potential PET-OMat"}, "values": {"host_band_gap_eV": 1.31, "stable_charges": [0, -1], "transition_levels": [{"charges": "0/-1", "above_valence_band_eV": 0.04, "below_conduction_band_eV": 1.27, "kind": "shallow acceptor"}], "formation_energy_with_fermi_level_at_valence_band_top_eV": {"0": 0.43, "-1": 0.47}, "formation_energy_with_fermi_level_in_mid_gap_eV": -0.18, "growth_for_these_energies": {"favours_the_defect": "most", "chemical_potentials_from_elements_at_0_K_eV": {"Au": 0.0}, "in_equilibrium_with": ["the phases into which the crystal would decompose, in its place", "elemental Au"]}}, "ground_state": {"method": "r²SCAN+rVV10", "program": "our DFT code", "energy_above_hull_meV_per_atom": 54, "magnetic_order": "none"}, "notes_on_the_results": {"notes": ["Aligned by the mean electrostatic potential, HSE06's valence-band top lies 0.20 eV below r²SCAN+rVV10's, and its conduction-band bottom 0.21 eV above r²SCAN+rVV10's, whose gap is 0.90 eV with the supercell's settings. These values leave out spin–orbit coupling, which narrows the ground state's gap by 0.03 eV. Unless it is said below, a deep level stays put while those edges move, so its depth changes by that edge's shift.", "The level (0/−1) is shallow: no deeper state of its hole was found by a search that began in PBEsol, and a hydrogen-like model with a calculated band mass of 0.58 free-electron masses binds it by roughly 0.04 eV.", "At a charge of −1, its 2 nearest Se (at first 2.44 Å away) move about 0.2 Å inwards, and its nearest Au (at first 2.97 Å away) moves about 0.15 Å inwards.", "These energies put the crystal 54 meV per atom above its competing phases of other formulas, so it is taken as level with them, which narrows the chemical potentials' range or fixes them.", "With the Fermi level less than 0.84 eV below the conduction-band bottom its energy is below zero, so it would form until it had pushed the Fermi level back. No growth is in equilibrium with so unstable a crystal. Its own atoms' chemical potentials are on average 0.05 eV higher than those that are used, and one element's may be many times that, which would shift the formation energies, but not the levels.", "The remaining notes are on the crystal's structure and ground state.", "At its size, the gap in r²SCAN+rVV10 is typically 20 to 40% too narrow, by our tests, and can be under half the real one."], "on_the_method": {"known_error": "This sort of defect wasn't checked systematically, but donors' levels deeper than 0.1 eV were 0.4 eV from measured ones on average, and anion vacancies' 0.6 eV; formation energies were 0.5 eV off for Schottky and Frenkel pairs, nearly all in halides, and a like calculation of neutral oxygen vacancies was 0.8 eV off."}}, "run_times": {"this_property": ["Our DFT code, r²SCAN single point, 2 runs (8 atoms): 11 s (45 k-points) and 18 s (192 k-points) on 4 vCPUs (AMD EPYC).", "Our DFT code, r²SCAN single point with band energies, 2 runs (8 atoms, 108 k-points): 18 s (bands at 8 k-points) and 38 s (bands at 95 k-points) on 4 vCPUs (AMD EPYC).", "Our DFT code, HSE06 single point with band energies (8 atoms, 4×4×4 k-mesh, bands at 1 k-point): 74 s on 16 vCPUs (Intel Xeon).", "Our DFT code, r²SCAN single point with band energies (8 atoms, 108 k-points, bands at 4 k-points): 7 s on 4 vCPUs (AMD EPYC).", "Our DFT code, r²SCAN DFPT Γ-point phonons, permittivity and Born charges with their ground state (8 atoms, 108 k-points, further k-points of its own for the field's response): 93 s on 16 vCPUs (Intel Xeon).", "Our DFT code, r²SCAN DFPT Γ-point phonons with their ground state (8 atoms, 384 k-points): 3.1 min on 16 vCPUs (Intel Xeon).", "pydefect, finite-size charge corrections, 6 runs: 1 to 2 s each on 4 vCPUs (AMD EPYC), summing to 11 s.", "Its runs, timed or not, include those on the perfect crystal, and any on an element, but not those behind its hull of competing phases."]}}